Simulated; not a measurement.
{"formula": "KYP2O7", "space_group": "Cmcm", "property": "band gap under pressure", "method": {"name": "r²SCAN, from cells of slightly less and more volume with the shape and atoms relaxed, at 0 K", "program": "dft", "known_error": "In our tests of r²SCAN on nine mostly stiff crystals without moments, the gap's dE/d ln V was on average 1.0 eV from the measured one and its dE/dP 7 meV per GPa, though a soft crystal's error per GPa can be many times that."}, "notes": ["The remaining notes are on the crystal's structure and ground state.", "The gap in r²SCAN is typically 20 to 30% too narrow, by our tests."], "caution": "Some of these results are doubtful; see the notes after them.", "structure": {"cell": {"a": 5.744, "b": 9.21, "c": 12.212}, "sites": [["K", "4c", 0, 0.3027, 0.25], ["Y", "4a", 0, 0, 0], ["P", "8f", 0, 0.3574, 0.6293], ["O", "4c", 0, 0.719, 0.25], ["O", "8f", 0, 0.2301, 0.552], ["O", "16h", 0.2197, 0.4486, 0.6242]], "relaxed_in": "r²SCAN", "starting_structure": "a calculated one from the Materials Project"}, "values": {"gap_slope_with_pressure_meV_per_GPa": 86.4, "gap_slope_with_log_volume_eV": -3.36, "least_direct_gap_slope_with_log_volume_eV": -3.36, "hydrostatic_bulk_modulus_GPa": 38.8}, "ground_state": {"method": "r²SCAN", "program": "dft", "energy_above_hull_meV_per_atom": 14, "band_gap_eV": 6.03, "magnetic_order": "none"}, "notes_on_the_results": {"notes": ["With 2% less and more volume (steps of 0.02 in ln V), and the shape and atoms relaxed, the pressure changes by +0.80 and −0.76 GPa, which is a bulk modulus of 38.8 GPa. Each 1% of volume changes a by 0.02%, b by 0.49% and c by 0.49%.", "The r²SCAN gap changes by +66 meV when squeezed and by −69 meV when stretched, so dE/d ln V is −3.36 eV and dE/dP is 86.4 meV per GPa.", "The gap stays direct, so the least direct gap has nearly the same slope.", "In this method a strain lowers the structure's energy, so it is mechanically unstable, and these results are for it with its symmetry kept."]}, "run_times": {"this_property": ["r²SCAN relaxation in a fixed cell, 6 runs (22 atoms, 147 k-points): from 10 s (2 steps) to 21 s (6 steps) on 16 vCPUs (AMD EPYC), summing to 95 s.", "r²SCAN single point with band energies, 3 runs (22 atoms, bands at 20 k-points): from 13 s to 14 s (both of those: 32 k-points) on 4 vCPUs (AMD EPYC), summing to 41 s.", "Together these used 28 vCPU-minutes."]}}